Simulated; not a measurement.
{"formula": "NaAlGe", "space_group": "P4/nmm", "property": "relaxed structure and ground state", "method": {"name": "optB88-vdW", "program": "VASP 6.6.1", "in_general": "The crystal is relaxed with density functional theory in VASP, a plane-wave PAW code, using optB88-vdW, a nonlocal van der Waals functional, with spin. DFT starts from a learned potential's guess (PET-MAD or PET-OMat) where that lies near the starting structure, and from the starting structure too where the guess goes far. A few collinear magnetic orders are tried wherever a moment survives, and the relaxation keeps the starting symmetry unless such an order lowers it. All this is at 0 K, for perfectly ordered crystals, without zero-point energy, spin–orbit coupling or a Hubbard U. VASP gives the energies, forces and stresses, and our own optimiser moves the atoms and the cell, with the stress corrected for the finite cutoff."}, "values": {"volume_Å3_per_atom": 21.43, "density_g_per_cm3": 3.17, "formation_energy_eV_per_atom": -0.258, "band_gap_eV": 0.0, "magnetic_order": "none"}, "structure": {"origin_choice": 2, "cell": {"a": 4.181, "c": 7.356}, "sites": [["Na", "2c", 0.25, 0.25, 0.3627], ["Al", "2a", 0.75, 0.25, 0], ["Ge", "2c", 0.25, 0.25, 0.7836]], "relaxed_in": "optB88-vdW", "starting_structure": "a measured one from the Crystallography Open Database", "before_relaxation": {"space_group": "P4/nmm", "origin_choice": 2, "cell": {"a": 4.164, "c": 7.427}, "sites": [["Na", "2c", 0.25, 0.25, 0.382], ["Al", "2a", 0.75, 0.25, 0], ["Ge", "2c", 0.25, 0.25, 0.783]]}}, "measured": ["Measured at an unlisted temperature: a = 4.164 Å and c = 7.427 Å (Zeitschrift für Naturforschung B 34, 352, 1979; COD 7221266). The relaxed volume is 0.1% smaller. In the measured cell, the relaxed fractional coordinates put every atom within 0.15 Å of its measured place. One Na atom's 4 nearest Na in the measured crystal lie at a mean of 3.43 Å, and in the relaxed one the same atoms lie at a mean of 3.58 Å. One Na atom's 4 nearest Al in the measured crystal lie at a mean of 3.52 Å, and in the relaxed one the same atoms lie at a mean of 3.39 Å. Either the calculation or the measurement may be at fault, since published coordinates are often much less sure than the cell."], "notes_on_the_results": {"notes": ["Relaxed NaAlGe: space group P4/nmm, 6 atoms in the primitive cell, 21.43 Å³ per atom, 3.17 g/cm³", "Neighbours: Na has 5 Ge (1 at 3.10 and 4 at 3.15 Å), 4 Al at 3.39 Å and 4 Na at 3.58 Å. Al has 4 Ge at 2.63 Å, 4 Al at 2.96 Å and 4 Na at 3.39 Å. Ge has 4 Al at 2.63 Å and 5 Na (1 at 3.10 and 4 at 3.15 Å).", "DFT ends in this structure both from the starting structure and from a learned potential's guess.", "Formation energy: −0.258 eV per atom, from bcc Na (space group Im-3m), fcc Al (space group Fm-3m) and Ge (space group Fd-3m).", "Magnetism: no moments survive from a start with parallel spins.", "Band gap (optB88-vdW): none, as the valence and conduction bands overlap, by at least 0.30 eV. The density of states at the Fermi level, averaged over about 0.1 eV, is 0.17 per eV per atom."]}, "run_times": {"this_calculation": ["VASP, optB88-vdW single point, 3 runs (6 atoms): from 20 s (36 k-points, spin-polarised, light settings) to 52 s (384 k-points) on 16 vCPUs (Intel Xeon), summing to 95 s.", "The learned potential PET-OMat, finite-difference Hessian to precondition DFT's relaxation, 3 runs (6 atoms): 9 to 10 s each on 4 vCPUs (Intel Xeon), summing to 28 s.", "VASP, optB88-vdW relaxation, 3 runs (6 atoms): from 48 s (75 k-points, 4 steps) to 94 s (384 k-points, 3 steps) on 16 vCPUs (Intel Xeon), summing to 3.4 min.", "VASP, optB88-vdW single point with band energies (6 atoms, 384 k-points, bands at 493 k-points): 2.5 min on 16 vCPUs (AMD EPYC).", "Together these used 2.0 vCPU-hours."]}}